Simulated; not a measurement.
{"molecule": "ZrCp2Cl", "what": "The cross section and rate for the ionisation of chlorobis(cyclopentadienyl)zirconium by electrons, with its polarisability, in the gas", "formula": "C10H10ClZr", "ligands": {"Cp": "cyclopentadienyl"}, "about": "Each species is calculated as one molecule in vacuum, in its lowest form found. Molecules are chosen to fill series, and some have never been made.", "series": ["The ions of MCp2Cl, in the gas", "The ions of ZrClX2, in the gas", "The ions of ZrCpₙCl, in the gas", "The ions of ZrCp₃₋ₙClₙ, in the gas", "The ions of ZrCp2Clₙ, in the gas"], "method": {"structure": "The lowest form found of the neutral, a doublet, from starts that the learned potential OrbMol-v2 proposed. It was relaxed in ωB97X-D3(BJ), in PySCF.", "cross_section": "The binary-encounter-Bethe (BEB) model of Kim and Rudd (Phys. Rev. A 50, 3954), a formula with no fitted constant, on the binding and kinetic energies of Hartree–Fock orbitals from PySCF 2.15.1. Those are in def2-TZVP. The level with the largest share (99%) of the orbital that ωB97X-D3(BJ)'s ion lacks is moved to ωB97M-V's vertical ionisation energy, as is any that lies above that, and the others keep Hartree–Fock's energies, which are often too deep. The rates depend strongly on those levels, so they're rougher than the peak. It's the total over all the ions that a collision gives, but leaves out excitation followed by autoionisation. Orbitals of like energies are listed together. Atoms beyond Ne have that basis uncontracted, and SBKJC core potentials, after Huo and Kim (Chem. Phys. Lett. 319, 576). Ionisation from those cores is left out.", "on_G₀W₀'s_levels": "The same sum, on ωB97X-D3(BJ)'s orbitals in that basis, with their binding energies from PySCF's G₀W₀ (density-fitted, by analytic continuation), and with no level moved. Each estimates a band of the photoelectron spectrum, without spin–orbit coupling, though beyond about 20 eV a real band often breaks up into satellites. Levels that DFT puts deeper than 40 eV only keep DFT's energies, and are marked so. A level's make-up is Löwdin's, in the free atoms' orbitals. Each spin has levels of its own, which only roughly stand for the ion's multiplets.", "dipole_and_polarisability": "ωB97M-V without its VV10 term, in PySCF, with all electrons in x2c-TZVPPall and diffuse functions. The polarisability is the electronic part alone, from the dipole in small static fields."}, "checks_against_measurements": ["On 1 measured peak cross section of a transition metal's compound, BEB on Hartree–Fock's levels is off by 0.30 Å² (2.0%), but that is too few to judge. BEB on G₀W₀'s levels is off by 9.7%.", "The rates, and the cross sections away from the peak, aren't checked.", "On 23 measured first photoelectron bands of transition metals' compounds (mostly closed shells), G₀W₀ is off by a mean of 0.25 eV (2.6%) and at most 0.7 eV, which passes the limit of 5% that was set beforehand. Their deeper levels aren't checked.", "On 16 measured polarisabilities (of hydrides, halides, three metallocenes and OsO4), ωB97M-V is off by a mean of 0.31 Å³ (3.6%), which passes the limit of 6% that was set beforehand, as do its trends. It had no case like this one, so this counts as unchecked."], "vertical_ionisation_energy_eV": {"ωB97M-V": 6.11, "PBE0-D3(BJ)": 6.1, "r²SCAN-D4": 6.14, "B2GP-PLYP-D3(BJ)": 6.04}, "Hartree–Fock_orbitals_[binding_eV,kinetic_eV,electrons]": [[7.5, 33.6, 1, "moved to the ionisation energy"], [8.8, 30.9, 2], [9.3, 28.9, 2], [9.8, 29.2, 4], [11.3, 21.8, 2], [11.6, 22.6, 2], [12.2, 25.5, 2], [14.1, 28.3, 2], [14.7, 36.6, 8], [15.4, 28.9, 3], [15.4, 33.5, 7], [19.6, 26.0, 4], [20.5, 35.6, 8], [26.5, 41.3, 8], [27.4, 15.6, 2], [32.1, 39.2, 4], [39.3, 41.4, 1], [40.7, 39.6, 3], [41.4, 39.6, 2], [67.9, 27.5, 2], [306.0, 435.9, 20]], "BEB_cross_section_Å²": {"8 eV": 0.392, "10 eV": 1.14, "12 eV": 2.86, "15 eV": 5.99, "20 eV": 12.0, "30 eV": 20.7, "50 eV": 27.7, "70 eV": 29.0, "100 eV": 28.1, "200 eV": 22.1, "500 eV": 12.9, "1000 eV": 7.78}, "its_peak": {"eV": 72, "Å²": 29.1}, "BEB_rate_coefficient_for_Maxwellian_electrons_m³_per_s": {"kT = 2 eV": {"value": 1.7e-15, "with_the_methods'_highest_and_lowest_ionisation_energies": [1.7e-15, 1.8e-15]}, "kT = 3 eV": {"value": 9.7e-15, "with_the_methods'_highest_and_lowest_ionisation_energies": [9.6e-15, 9.8e-15]}, "kT = 5 eV": {"value": 4.9e-14, "with_the_methods'_highest_and_lowest_ionisation_energies": [4.9e-14, 4.9e-14]}, "kT = 10 eV": {"value": 2.2e-13, "with_the_methods'_highest_and_lowest_ionisation_energies": [2.2e-13, 2.2e-13]}}, "on_G₀W₀'s_levels": {"G₀W₀_levels_[binding_eV,kinetic_eV,electrons,make-up]": [[6.1, 33.1, 1, "78% Zr 4d"], [8.7, 32.2, 2, "68% C 2p, 24% Cl 3p"], [9.1, 30.6, 2, "92% C 2p"], [9.5, 30.9, 4, "82% C 2p"], [10.6, 22.1, 2, "92% Cl 3p"], [10.8, 23.5, 2, "71% Cl 3p"], [11.3, 26.1, 2, "82% Cl 3p"], [13.1, 34.3, 4, "82% C 2p"], [13.3, 36.8, 6, "78% C 2p"], [13.8, 25.5, 2, "86% C 2p"], [14.0, 34.6, 8, "71% C 2p, 26% H 1s"], [17.7, 26.5, 4, "56% C 2p, 30% H 1s"], [18.2, 36.4, 8, "49% C 2p, 25% C 2s"], [22.7, 42.1, 8, "55% C 2s, 29% C 2p"], [22.9, 15.6, 2, "90% Cl 3s"], [27.0, 39.8, 4, "62% C 2s, 23% C 2p"], [35.4, 40.0, 3, "95% Zr 4p"], [36.1, 39.9, 3, "95% Zr 4p"], [60.0, 27.7, 2, "95% Zr 4s", "DFT's"], [280.0, 435.4, 20, "99% C 1s", "DFT's"]], "BEB_cross_section_Å²": {"8 eV": 0.405, "10 eV": 1.33, "12 eV": 3.4, "15 eV": 7.47, "20 eV": 14.6, "30 eV": 24.4, "50 eV": 31.9, "70 eV": 33.1, "100 eV": 31.8, "200 eV": 24.7, "500 eV": 14.3, "1000 eV": 8.61}, "its_peak": {"eV": 69, "Å²": 33.1}, "BEB_rate_coefficient_for_Maxwellian_electrons_m³_per_s": {"kT = 2 eV": 2e-15, "kT = 3 eV": 1.1e-14, "kT = 5 eV": 5.8e-14, "kT = 10 eV": 2.6e-13}, "agreement": "Its first level, at 6.09 eV, is within 1% of ωB97M-V's vertical ionisation energy. Its peak is 14% above that on Hartree–Fock's levels, and its rate at kT = 3 eV is 18% above theirs."}, "in_ωB97M-V": {"dipole_moment_D": 3.39, "mean_polarisability_Å³": 22.9}, "atoms_in_ωB97X-D3(BJ)_Å": "Zr 0.000 0.000 0.000; C 1.412 1.828 -0.965; C 2.292 0.854 -0.425; C 2.100 0.835 0.983; C 1.086 1.777 1.312; C 0.672 2.394 0.098; H 1.291 2.067 -2.022; H 3.006 0.252 -0.987; H 2.645 0.216 1.694; H 0.734 2.025 2.313; H -0.116 3.139 -0.005; C -0.135 -1.701 1.809; C 0.946 -2.066 0.963; C 0.423 -2.403 -0.316; C -0.992 -2.265 -0.244; C -1.333 -1.835 1.059; H -0.063 -1.397 2.854; H 1.998 -2.093 1.245; H 0.993 -2.758 -1.174; H -1.693 -2.418 -1.064; H -2.339 -1.605 1.411; Cl -1.912 0.770 -1.262", "run_times": ["ωB97X-D3(BJ) relaxations of a neutral species, with its vibrations, and its single points in four functionals and with spin–orbit coupling, and its ions at that structure, its Hartree–Fock orbitals and its dipole in small fields, in PySCF (22 atoms): 2,114 s on 16 vCPUs (AMD EPYC).", "ωB97X-D3(BJ) single points of a neutral and its cation, with the neutral's Hartree–Fock orbitals and G0W0 levels, in PySCF (22 atoms): 821 s on 16 vCPUs (AMD EPYC)."]}